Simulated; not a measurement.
{"formula": "SrCaRhZn", "space_group": "R3m", "property": "optical response and colour of a metal", "method": {"name": "r²SCAN+rVV10", "program": "dft", "known_error": "In our tests on 21 metals, its reflectance near 633 nm missed the measured one by 4 percentage points in the median, but by 19 to 28 in copper, TiN and AuAl₂, and in an earlier test by 38 in VN."}, "notes": ["The spectrum is that of independent particles, without local fields or spin–orbit coupling. The free electrons' damping isn't calculated, but taken as 0.1 eV. The transitions between bands are smeared by 0.1 eV, and their lifetimes, which would smooth peaks and dips, are left out.", "A reflectance is a flat surface's at normal incidence, and the colour is that of its mirror reflection in daylight. They and ε are means over polarisations. The film is free-standing and has that mean ε, and the sunlight is AM1.5G. The sphere is far smaller than the wavelength, and a value for a range is a mean over photon energy. The dip is the lowest clear local minimum from 390 to 750 nm, and its place is only rough.", "Local fields would change ε most for light polarised perpendicular to its layers.", "The lowest plasmon is taken as the first energy at which ε₁ rises through zero with an ε₂ under 2, or under 5 if that zero is sharp. The strongest peak of energy loss can lie far higher."], "values": {"unscreened_plasma_energy_of_free_electrons_eV": 4.16, "least_unscreened_plasma_energy_over_polarisations_eV": 3.9, "polarisation_of_plasmon_and_onset": "none, as they are those of the mean ε", "lowest_plasmon_eV": 6.67, "interband_onset_eV": null, "reflectance_percent": {"450 nm": 48, "550 nm": 52, "633 nm": 50, "650 nm": 51}, "permittivity_at_633_nm": {"ε1": -3.3, "ε2": 10}, "dip_in_reflectance": {"wavelength_nm": 490, "reflectance_percent": 44}, "interband_ε2": {"0.5 eV": 40, "0.75 eV": 30, "1 eV": 17, "1.25 eV": 13, "1.5 eV": 14, "2 eV": 10, "3 eV": 6.8, "5 eV": 2.0}, "plasmonic_quality_−ε1/ε2_at_633_nm": 0.33, "colour_CIELAB": {"L*": 76, "a*": 1, "b*": 2, "C*": 2}, "sunlight_absorbed_by_an_opaque_piece_percent": 42, "daylight_through_a_10_nm_film_percent": 41, "width_of_hyperbolic_range_eV": 0.0, "absorption_of_a_small_sphere_in_water_um2_per_um3": {"400 to 700 nm": 29, "700 to 1350 nm": 9.9}, "mean_interband_ε2_from_800_to_2500_nm": 23}, "structure": {"cell": {"a": 4.274, "c": 22.479}, "sites": [["Sr", "3a", 0, 0, 0], ["Ca", "3a", 0, 0, 0.1713], ["Rh", "3a", 0, 0, 0.424], ["Zn", "3a", 0, 0, 0.7586]], "relaxed_in": "r²SCAN+rVV10", "starting_structure": "a calculated one from the Alexandria database"}, "ground_state": {"method": "r²SCAN+rVV10", "program": "dft", "energy_above_hull_meV_per_atom": 30, "magnetic_order": "none"}, "notes_on_the_results": {"notes": ["The free electrons' plasma energy is 4.16 eV (4.3 across c and 3.9 along c). The mean ε₁ first rises through zero at 5.17 eV, but with an ε₂ of 2.1 that is too damped to count as a plasmon. With such a loss a zero counts only if its width is under a fifth of its energy, and this one's width is 2.30 eV. The lowest zero that is sharp, or has little loss, is the plasmon at 6.67 eV. By axis, the lowest plasmons are: 6.76 eV across c and 7.33 eV (a zero at 2.45 eV is too damped) along c.", "Up to 8 eV, the mean ε₂ of the transitions between bands has local peaks of 49 at 0.6 eV and 2.6 at 6.1 eV. It is already over 1 at 0.3 eV, the lowest energy that is looked at, so no onset is given. A clear window, in which it stays under 1 just above the plasmon, is looked for only where the plasmon lies under 5 eV.", "At 633 nm, by axis, ε is −4.1 + 11i across c and −1.7 + 7.4i along c. Depending on the polarisation, it reflects 53% across c and 43% along c, a contrast of 10 points.", "Between 0.5 and 5 eV, a small sphere of it in water absorbs with its most prominent peak at 4.24 eV, where its cross-section for each volume is 132 μm² per μm³ and ε is −2.5 + 2.5i for the polarisation that absorbs most. The sphere's plasmon needs ε₁ near −3.5 and a small ε₂.", "From 4.56 eV to 6.24 eV, ε₁ is negative for one polarisation and positive for another, and that is the widest of several such stretches. But to count as hyperbolic it has to be larger in size than ε₂ in both, and no such range is 0.05 eV wide. Within that stretch it comes nearest at 5.10 eV, where ε is −0.74 + 1.8i across c and 1.0 + 2.5i along c."]}, "run_times": {"this_property": ["r²SCAN+rVV10 single point with independent-particle optics (4 atoms, 500 k-points, 73 bands, k·p interpolation between the k-points): 46 s on 4 vCPUs (AMD EPYC)."]}}